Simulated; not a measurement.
{"formula": "Ca4Nb2O9", "space_group": "P2_1/c", "property": "effective masses", "method": {"name": "r²SCAN without spin–orbit coupling or phonons, as the bare bands' conductivity masses, averaged over each edge's carriers at 300 K", "program": "The DFT code and BoltzTraP2 26.3.1", "known_error": "We have no test on bands as narrow as its holes', whose masses depend strongly on the functional, and whose real carriers often hop as small polarons, while in our tests the electrons' masses of 12 semiconductors were 8% off HSE06's."}, "notes": ["A carrier's mass is the harmonic mean over directions.", "The distance to the next band is the least at one k-point, among the states within 0.1 eV of the edge.", "A density-of-states mass gives the effective density of states at 300 K, and can lie under the conductivity mass where a band isn't parabolic.", "Values are capped at 50 mₑ. A heavier mass is only rough, and the interpolation's noise can make it far too light.", "Coordinates of k are in the reciprocal axes of the conventional cell.", "The remaining notes are on the crystal's structure and ground state.", "A crystal with this formula and space group has been made, but this one began from another, predicted structure, and needn't have the same arrangement of atoms.", "In a wide-gap oxide of Ti, V, Nb, Ta, Mo or W, the gap in r²SCAN is typically 0 to 15% below the measured edge of absorption, by our tests."], "structure": {"cell": {"a": 7.925, "b": 5.793, "c": 18.387, "beta": 114.97}, "sites": [["Ca", "4e", 0.0777, 0.0687, 0.8338], ["Ca", "4e", 0.1596, 0.005, 0.6656], ["Ca", "4e", 0.2581, 0.5549, 0.0106], ["Ca", "4e", 0.4111, 0.0519, 0.1636], ["Nb", "2a", 0, 0, 0], ["Nb", "2b", 0.5, 0, 0], ["Nb", "4e", 0.3196, 0.517, 0.8308], ["O", "4e", 0.1066, 0.2122, 0.5549], ["O", "4e", 0.1531, 0.0483, 0.3804], ["O", "4e", 0.1466, 0.6665, 0.6001], ["O", "4e", 0.1834, 0.1751, 0.2421], ["O", "4e", 0.207, 0.7058, 0.2793], ["O", "4e", 0.2226, 0.5375, 0.4683], ["O", "4e", 0.4602, 0.1962, 0.9048], ["O", "4e", 0.4679, 0.0444, 0.6969], ["O", "4e", 0.4904, 0.7167, 0.9363]], "relaxed_in": "r²SCAN", "starting_structure": "a calculated one from the Materials Project"}, "values": {"electron_mass_mₑ": 1.8, "electron_masses_by_direction_mₑ": {"along b": 0.74, "at 4° from a": 4.4, "at 4° from the normal to the ab plane": 7.8}, "electron_density_of_states_mass_mₑ": 2.1, "effective_density_of_conduction_states_at_300_K_per_cm3": 7.9e+19, "conduction_bottom_at": "Γ", "distance_to_the_next_conduction_band_eV": 0.0, "hole_mass_mₑ": 21, "hole_masses_by_direction_mₑ": {"along b": 14, "along a": 16, "normal to the ab plane": "over 50"}, "hole_density_of_states_mass_mₑ": 16, "effective_density_of_valence_states_at_300_K_per_cm3": 1.6e+21, "valence_top_at": "near k = (0.1, 0.24, −0.15)", "distance_to_the_next_valence_band_eV": 0.0}, "ground_state": {"method": "r²SCAN", "program": "dft", "energy_above_hull_meV_per_atom": 15, "magnetic_order": "none"}, "notes_on_the_results": {"notes": ["Holes, whose edge lies at a point near k = (0.1, 0.24, −0.15): 13.5 mₑ along b, 16.3 along a and 150 normal to the ab plane, with a harmonic mean of 21.1. Their density-of-states mass, with all bands and valleys, is 16.1 mₑ. At the edge's own wavevector, the next band lies 0.03 eV lower. Among the states within 0.1 eV of the edge, that vertical distance falls to zero.", "The remaining notes are on the crystal's structure and ground state.", "The crystal lies 15 meV per atom above another structure of this formula, one from the Materials Project in space group P2_1/c too but with its atoms arranged differently."]}, "run_times": {"this_property": ["r²SCAN single point with band energies, 6 runs (60 atoms, 12 k-points): from 10 s (bands at 1 k-point) to 3.5 min (bands at 320 k-points) on 16 vCPUs (AMD EPYC), summing to 10 min.", "BoltzTraP2, band interpolation and Boltzmann transport (60 atoms, 26 bands, 414 irreducible k-points): 5 s on 4 vCPUs (AMD EPYC).", "Together these used 2.8 vCPU-hours."]}}